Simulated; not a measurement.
{"material": "amorphous SiO₂/largely crystalline HfO₂ with an oxide layer of 75% Rb and 25% Y", "family": "dipole layers between amorphous silica and largely crystalline hafnia", "design": {"dopant": "Rb", "codopant": "Y", "share": 25}, "added_cations_1e14_per_cm2": {"Rb": 5.44, "Y": 1.81}, "method": "Learned potentials made this structure. NEP89 quenched the two films, and PET-MAD relaxed them, and then, with every mass set to 25 u, melted the middle of the stack at 5000 K, held it at 3200 K for 4.5 ps, cooled it to 1400 K in 9 ps and then to 100 K, and relaxed it. r²SCAN in our DFT code at 500 eV (PAW, Γ point, dipole correction) then relaxed it for up to 12 steps, towards 0.12 eV/Å. Atoms tagged 0 stayed where the potentials put them, and those tagged 2 moved as one body. The undoped stacks' and crystalline oxides' values were calculated beforehand in our DFT code, with the same PAW files. A threshold shift is the vacuum step of a blank, which is the same stack with a layer of HfO₂, less this stack's.", "check_against_measurements": {"summary": "This method missed its check against measured shifts twice. At first, against the stack with no layer, only three of La, Al, Y, Mg and Sc had the right sign, where four were asked. The blank was brought in after that, and Ti, Ta, Sr and three lanthanides were tried, the last with Y standing in for them in the melt. Differences between layers were then 0.32 V off (root mean square), where 0.25 was allowed and predicting no change gives 0.44. Against the blank, ten of the 11 shifts were too negative, and two of the three measured as positive weren't reproduced. The most negative shift was about twice the largest reported for it, and for the four new elements with negative measured shifts, differences were no better than predicting none. So the check supports a large change's direction, and not its size. Most measured doses are unknown, and two values are inferred from abstracts. The other elements, and the gap, thickness and energy, are unchecked.", "properties": {"threshold shift": {"bar": "missed, with differences between layers 0.32 V off, where 0.25 was allowed and predicting no change gives 0.44, and two of three measured positive shifts not reproduced", "least_change_taken_as_resolved": "0.75 V"}}}, "limits": "There is no silicon channel, gate metal or fixed charge, and the layer was put at the interface by hand. The potentials have no explicit long-range electrostatics. PET-MAD's energies favour large dipoles more than r²SCAN's do, so it probably exaggerates differences between layers. The slab's free faces can set its gap. The melt's height is fixed by an assumed volume for each oxide, which the added thickness mostly repeats.", "zero_of_the_shifts": "The blank only adds HfO₂ to HfO₂, which should shift nothing, yet its vacuum step lies 0.26 ± 0.05 V from that of the stack with no layer, for an unknown cause. So the zero of these shifts is unsure by about that much, and those from the blank were mostly more negative than the measured ones.", "cells": 122, "threshold_shift_V": {"mean": -1.668, "standard_error": 0.107}, "added_thickness_angstrom": {"mean": 2.801, "standard_error": 0.032}, "slab_gap_r2SCAN_plus_HSE06_opening_eV": {"mean": 4.207, "standard_error": 0.064}, "energy_per_cation_from_crystalline_oxide_eV": {"mean": -1.46, "standard_error": 0.028}, "single_cells_shifts_V": [-1.58, -1.42, -2.12, -1.43, -4.43, -0.43, -2.0, -1.22, -0.98, -3.96, -1.13, -2.03, -1.3, -1.89, -2.19, -3.6, -3.77, 0.57, -2.66, -1.74, -0.92, -4.96, -0.44, -1.71, -3.38, 1.01, -1.42, -0.8, -2.06, -1.97, -1.56, -1.5, -3.28, -2.8, 0.39, 0.04, -2.64, -1.95, -0.88, -2.35, -2.47, -2.28, -1.41, -0.4, -1.85, -2.05, -1.11, -1.17, -0.03, -1.37, -0.15, -1.01, -3.81, -0.69, -1.02, -2.07, -1.63, -3.82, -1.22, -2.0, -3.51, -1.39, -1.98, -0.45, -3.01, -0.65, -1.75, -2.08, -2.77, -1.1, -0.51, -0.24, -2.81, -1.77, -0.14, -3.7, -3.43, -1.29, -1.37, 0.25, -0.71, -1.43, -1.78, -0.09, -1.69, -1.19, -2.14, -0.08, 1.09, 0.02, -1.19, -1.82, -2.21, -0.67, -2.36, -1.89, -1.94, 0.07, -2.37, -1.67, -0.9, -2.62, -3.31, -1.4, -2.98, -0.44, -0.46, -0.45, -2.85, -1.39, -2.55, -1.79, -1.27, 0.26, -3.24, -3.86, -1.79, -1.19, -2.21, -4.16, -1.59, -1.53], "report": "Means over 122 cells, each ± its standard error. Learned potentials melted, quenched and relaxed them, and r²SCAN relaxed their middles further.\nLeft out: 5 because an atom of the melt reached an outer face; 1 because the gap was under 0.2 eV.\nThreshold shift from the blank: −1.67 ± 0.11 V. Single cells scatter by 1.18 V, with quartiles of −2.26, −1.61 and −0.93 V.\nThat is a dipole of −0.61 ± 0.04 D for each added cation, counted positive where the hafnia's side is positive.\nFrom the stack with no layer, the shift would be −1.41 ± 0.11 V. The check against measurements didn't settle which zero is better.\nFormal ionic charges on the same atoms, with no electronic screening, would give −2.09 ± 0.36 V from the blank.\nIn 4 of the cells, HSE06 at fixed atoms moves the shift by −0.06 ± 0.01 V. That isn't included.\nNo measured shift was compared for Rb.\nMeasured with Y alone, in other stacks: −0.14 V for 0.1 nm of its oxide, and −0.22 V for 0.7 nm (Zheng et al., IEEE Transactions on Electron Devices, 2022).\nRb: effective coordination number 5.5, with Rb–O bonds of 2.92 Å. Of its oxygens, 63% also bind Si and 44% Hf. Its depths have a standard deviation of 2.1 Å.\nY: effective coordination number 5.0, with Y–O bonds of 2.23 Å. Of its oxygens, 38% also bind Si and 66% Hf. Its depths have a standard deviation of 2.0 Å.\nAgainst the stack with no layer, Si–O–Si bridges change by +0.6 ± 0.2 a cell, and oxygens on just one Si by −0.9 ± 0.3. Against the blank, whose HfO₂ itself opens about two bridges, they change by +2.6 ± 0.2 and −5.0 ± 0.3.\nThickness added to the stack with no layer: +2.80 ± 0.03 Å. The melt was held 2.81 Å taller, by an assumed 38.8 Å³ for each added cation with its oxygen, so this thickness mostly repeats an input.\nGap of the whole slab: 4.21 ± 0.06 eV, against 5.09 in the blank. It is r²SCAN's mean of 3.29 eV, plus the 0.92 eV that HSE06 adds in 4 of the cells.\nIn r²SCAN the highest filled state lies 94% on O, with 23% in the two unmelted outer layers. In r²SCAN the lowest empty state lies 59% on O, 17% on Si, 13% on Hf, 9% on Rb, with 52% in the two unmelted outer layers. A state's shares are as our DFT code divides it among the atoms, and another division would give other shares.\nEnergy to take in a cation from Rb₂O (space group 225, relaxed in r²SCAN in VASP) and Y₂O₃ (space group 206, relaxed in r²SCAN in VASP): −1.46 ± 0.03 eV. It includes what the fast quench leaves in the glass.\nr²SCAN's root mean square force on the melted atoms was 0.36 eV/Å before it relaxed them. The largest force left in a cell has a median of 0.10 eV/Å, and is at most 5.28.", "run_times": ["melt and quench of 2 cells with the learned potential PET-MAD, 64 runs (158 atoms): 3,027 to 5,849 s each on 4 vCPUs (AMD EPYC).", "r²SCAN relaxation in our DFT code, 123 runs (158 atoms): 144 to 1,060 s each on 16 vCPUs (AMD EPYC, Intel Xeon).", "HSE06 single point in our DFT code, 4 runs (158 atoms): 428 to 952 s each on 16 vCPUs (AMD EPYC, Intel Xeon)."]}